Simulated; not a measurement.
{"formula": "YTi4N6", "space_group": "Cmcm", "property": "relaxed structure and formation energy", "method": {"name": "r²SCAN", "program": "dft", "known_error": "On compounds other than oxides and halides in our tests, it missed measured formation enthalpies by 0.06 eV per atom and volumes by 1.6% on average. Its competing phases and elements may have used any of our builds. Put on one zero, their energies agreed within 0.13 meV per atom in nine of ten, but about one magnetic run in fifty ended in another state."}, "notes": ["A learned potential took the relaxation's first steps, and DFT finished it. No distortion of lower symmetry was looked for, except any that an order of spins or orbitals brings, so the crystal may be unstable against one.", "The hull is built from a list of measured and predicted phases of these elements, in the same method. Most of those were relaxed by a learned potential and then loosely by DFT, which in a few left the potential's cell as it was.", "In our tests the cohesive energies of 22 transition metals missed by 0.4 eV per atom on average, and a compound carries its elements' errors in proportion.", "The states at the Fermi level are averaged over about 0.1 eV.", "A label such as Ti1 counts that element's sites, in the structure's order.", "The formation energy is relative to hcp Y (ferromagnetic in r²SCAN, unlike the real metal; the moments lower that metal by about 40 meV per Y atom), ω-Ti (lower in r²SCAN than its usual form) and N₂ molecules.", "Our list of phases has no other structure of this formula, so none was compared."], "structure": {"cell": {"a": 3.016, "b": 9.947, "c": 15.403}, "sites": [["Y", "4c", 0, 0.1511, 0.25], ["Ti", "8f", 0, 0.1072, 0.6338], ["Ti", "8f", 0, 0.3706, 0.5488], ["N", "4a", 0, 0, 0], ["N", "4c", 0, 0.8276, 0.25], ["N", "8f", 0, 0.2679, 0.0837], ["N", "8f", 0, 0.4659, 0.6556]], "relaxed_in": "r²SCAN", "before_relaxation": {"source": "a calculated one from the Alexandria database", "space_group": "Cmcm", "cell": {"a": 3.034, "b": 9.994, "c": 15.473}, "sites": [["Y", "4c", 0, 0.1517, 0.25], ["Ti", "8f", 0, 0.1066, 0.6332], ["Ti", "8f", 0, 0.3702, 0.5486], ["N", "4a", 0, 0, 0], ["N", "4c", 0, 0.8289, 0.25], ["N", "8f", 0, 0.2676, 0.0838], ["N", "8f", 0, 0.4659, 0.6559]]}}, "values": {"formation_energy_eV_per_atom": -1.83, "energy_above_hull_meV_per_atom": 0, "cohesive_energy_eV_per_atom": 6.52, "band_gap_eV": 0.0, "states_at_fermi_level_per_eV_per_atom": 0.16, "unenhanced_sommerfeld_coefficient_mJ_per_K2_per_mol_of_atoms": 0.38, "density_g_per_cm3": 5.24, "volume_Å3_per_atom": 10.5, "magnetic_order": "none", "dimensions_of_bonding": 3, "is_polar": false, "nearest_neighbours_Å": {"Ti–N": 1.9, "Y–N": 2.31}, "neighbours": {"Y": "8 N (2 at 2.31, 4 at 2.40 and 2 at 2.81 Å), 2 Y at 3.02 Å and 10 Ti (2 at 3.13, 4 at 3.35 and 4 at 3.45 Å) [1 more N at 3.22 Å]", "Ti1": "6 N at 1.90 to 2.32 Å, 7 Ti at 2.93 to 3.20 Å and 3 Y (1 at 3.13 and 2 at 3.35 Å) [TiN₆ octahedron, uneven bonds, angles 80 to 98°]", "Ti2": "6 N at 1.90 to 2.28 Å, 10 Ti at 2.93 to 3.21 Å and 2 Y at 3.45 Å [TiN₆ octahedron, uneven bonds, angles 86 to 96°]", "N1": "6 Ti (4 at 2.12 and 2 at 2.32 Å)", "N2": "2 Ti at 1.90 Å (140° apart) and 2 Y at 2.31 Å", "N3": "5 Ti (2 at 2.10, 2 at 2.11 and 1 at 2.28 Å) and 1 Y at 2.81 Å", "N4": "3 Ti (1 at 1.90 and 2 at 2.09 Å) and 2 Y at 2.40 Å"}, "lowest_mixture_of_other_formulas": [{"formula": "Ti8N9", "space_group": "P-1", "share_of_atoms": 0.773, "formation_energy_eV_per_atom": -1.872, "structure_is_from": "our own calculations"}, {"formula": "YN", "space_group": "Fm-3m", "share_of_atoms": 0.182, "formation_energy_eV_per_atom": -1.959, "structure_is_from": "the Materials Project"}, {"formula": "N2", "space_group": "Pa-3", "share_of_atoms": 0.045, "formation_energy_eV_per_atom": -0.016, "structure_is_from": "the Materials Project"}], "energy_above_that_mixture_meV_per_atom": -27}, "notes_on_the_results": {"notes": ["Through its 8 N, Y shares faces with 2 Y, edges with 10 Ti, and corners with 6 Ti. Through its 6 N, Ti1 shares edges with 3 Y and 7 Ti, and corners with 2 Y and 4 Ti (Ti–N–Ti 140 to 180°). Through its 6 N, Ti2 shares edges with 2 Y and 10 Ti, and corners with 1 Y and 4 Ti (Ti–N–Ti 173 to 180°).", "The relaxed crystal is itself among the listed phases, one from Alexandria.", "No lower state came from starting with parallel spins."]}, "run_times": {"relaxation_and_ground_state": ["The learned potential PET-MAD, first guess at the structure, which DFT may not use (22 atoms): 18 s on 4 vCPUs (AMD EPYC).", "r²SCAN single point, 2 runs (22 atoms): 16 s (160 k-points, light settings) and 23 s (48 k-points, spin-polarised) on 4 vCPUs (AMD EPYC).", "r²SCAN single point, 3 runs (22 atoms): from 10 s to 13 s (both of those: 160 k-points, spin-polarised, light settings) on 16 vCPUs (AMD EPYC), summing to 34 s.", "r²SCAN relaxation (22 atoms, 160 k-points, 6 steps): 13 s on 16 vCPUs (AMD EPYC).", "r²SCAN single point with band energies (22 atoms, 216 k-points, bands at 188 k-points): 13 s on 16 vCPUs (AMD EPYC).", "Together these used 20 vCPU-minutes."]}}